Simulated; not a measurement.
{"formula": "BaAg2GeSe3S", "space_group": "Cm", "property": "effective masses", "method": {"name": "r²SCAN+rVV10 without spin–orbit coupling or phonons, as the bare bands' conductivity masses, averaged over each edge's carriers at 300 K", "program": "The DFT code and BoltzTraP2 26.3.1"}, "notes": ["A carrier's mass is the harmonic mean over directions.", "The distance to the next band is the least at one k-point, among the states within 0.1 eV of the edge.", "Coordinates of k are in the reciprocal axes of the conventional cell.", "The remaining notes are on the crystal's structure and ground state.", "r²SCAN+rVV10 puts Cu's and Ag's filled d levels too high, so such a compound's gap is typically 0.6 to 1.1 eV too narrow, and can close."], "caution": "Some of these results are doubtful; see the notes after them.", "values": {"electron_mass_mₑ": 0.19, "electron_masses_by_direction_mₑ": {"along b": 0.16, "at 3° from the normal to the ab plane": 0.17, "at 3° from a": 0.28}, "electron_density_of_states_mass_mₑ": 0.19, "effective_density_of_conduction_states_at_300_K_per_cm3": 2.1e+18, "conduction_bottom_at": "Γ", "distance_to_the_next_conduction_band_eV": 2.08, "hole_mass_mₑ": 0.47, "hole_masses_by_direction_mₑ": {"along b": 0.38, "at 5° from the normal to the ab plane": 0.4, "at 5° from a": 0.84}, "hole_density_of_states_mass_mₑ": 0.49, "effective_density_of_valence_states_at_300_K_per_cm3": 8.5e+18, "valence_top_at": "zone-boundary point k = (1, 0, −0.5)", "distance_to_the_next_valence_band_eV": 1.37}, "structure": {"cell": {"a": 8.206, "b": 10.021, "c": 6.418, "beta": 129.36}, "sites": [["Ag", "4b", 0, 0.2429, 0], ["Ba", "2a", 0.4862, 0, 0.4913], ["Ge", "2a", 0.9934, 0, 0.5122], ["Se", "2a", 0.6395, 0, 0.115], ["Se", "4b", 0.1517, 0.1939, 0.5046], ["S", "2a", 0.0217, 0, 0.8799]], "relaxed_in": "r²SCAN+rVV10", "starting_structure": "a calculated one from the Open Quantum Materials Database"}, "ground_state": {"method": "r²SCAN+rVV10", "program": "dft", "energy_above_hull_meV_per_atom": 8, "magnetic_order": "none"}, "notes_on_the_results": {"notes": ["The gap of these bands, 0.49 eV, is well under HSE06's with spin–orbit coupling, 1.05, so a light band's mass is probably too light."], "on_the_method": {"known_error": "These bands' gap is far from HSE06's, which our tests don't cover, and a light band's mass can then be off by a factor of two or more."}}, "run_times": {"this_property": ["r²SCAN+rVV10 single point with band energies, 5 runs (8 atoms, 5×5×5 k-mesh): from 14 s (bands at 84 k-points) to 25 s (bands at 320 k-points) on 16 vCPUs (AMD EPYC), summing to 1.7 min.", "BoltzTraP2, band interpolation and Boltzmann transport (8 atoms, 2 bands, 463 irreducible k-points): 5 s on 4 vCPUs (AMD EPYC).", "Together these used 27 vCPU-minutes."]}}